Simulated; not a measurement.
{"formula": "Bi2MgO4", "space_group": "C2/m", "property": "Bader charges", "method": {"name": "r²SCAN, with Bader's analysis of the density", "program": "our DFT code", "known_error": "In our tests on over 100 crystals, our DFT code's and VASP's mean charges of an element differed by 0.01 e in the median, and by about 0.3 e at most, in perchlorates, where our DFT code's match a calculation with all the electrons."}, "notes": ["Sites are numbered by element in the order of the structure's list, and are given only where an element's atoms differ by 0.05 e or more.", "A Bader charge is not an oxidation state: in a salt it's usually smaller, and in an alloy it also counts how the atoms share the space.", "Our own script averages the atoms' charges, and gives any maximum of the density on a bond between two like atoms of a non-metal or metalloid to those atoms.", "The values leave out spin–orbit coupling."], "caution": "The crystal's structure or ground state is in some doubt; see the notes after the results.", "values": {"mean_charges_e": {"Bi": 1.83, "Mg": 1.76, "O": -1.35}, "charges_of_unlike_sites_e": {"O1": -1.32, "O2": -1.38}, "mean_basin_volumes_Å3": {"Bi": 20.9, "Mg": 4.9, "O": 14.6}}, "structure": {"cell": {"a": 10.306, "b": 3.365, "c": 6.701, "beta": 115.17}, "sites": [["Bi", "4i", 0.2051, 0, 0.2265], ["Mg", "2c", 0, 0, 0.5], ["O", "4i", 0.1679, 0, 0.8056], ["O", "4i", 0.3779, 0, 0.5502]], "relaxed_in": "r²SCAN", "starting_structure": "a calculated one from the Materials Project"}, "ground_state": {"method": "r²SCAN", "program": "our DFT code", "energy_above_hull_meV_per_atom": 49, "magnetic_order": "none"}, "notes_on_the_results": {"notes": ["The remaining notes are on the crystal's structure and ground state.", "The crystal's relaxation began in space group C2/m with 14 atoms in the primitive cell, and ended within 0.03 Å of a smaller cell in that group.", "Another structure of this formula, one built by analogy with a form of MgSb₂O₄, in space group P4_2/mbc, lies 39 meV per atom below the crystal.", "Without spin–orbit coupling, a wide gap in r²SCAN of an oxide of Bi is typically within about 10% of the measured edge of absorption."]}, "run_times": {"this_property": ["Our DFT code, r²SCAN single point with Bader charges (7 atoms, 450 k-points): 9 s on 4 vCPUs (AMD EPYC)."]}}